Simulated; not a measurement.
{"formula": "AgBiP2Se6", "space_group": "R-3", "property": "phonon spectrum", "method": {"name": "harmonic phonons by finite displacements in r²SCAN+rVV10", "program": "The DFT code for the forces and phonopy 4.13 for the interpolation, with our own scripts for the force constants and sums", "known_error": "In our tests of r²SCAN on insulators without moments, the highest optical frequency at Γ, without any longitudinal shift, was typically 1.3% from the measured one (91 crystals) and the entropy at 298 K 1.2% (62), with nine in ten within about 6 and 4%, but one soft polar mode was 30% too low."}, "notes": ["The force constants are from frozen waves at 4 distinct wavevectors, on a superlattice that is at least 13 Å across.", "The LO–TO splitting is from Born charges and ε∞ found by perturbation theory with r²SCAN.", "The sums over the modes are given whether or not the crystal survives to each temperature, and leave out anharmonicity and thermal expansion.", "An instability between the calculated wavevectors could be missed, as could a weak one to a uniform strain.", "The Debye temperature is that of a Debye spectrum with the same mean frequency, and can lie far from the usual one, which rests on the sound waves.", "The dispersion's lines are in the reciprocal axes of the conventional cell, and run from Γ up to the wave that doubles the primitive cell. A point with * is interpolated, which is least sure for the lowest branches, and can make a real mode imaginary. At ζ = 0 the longitudinal modes have their shift for that direction.", "Wavevectors q are in the reciprocal axes of the conventional cell.", "The vibrations are calculated without spin–orbit coupling, which can shift them with such heavy atoms.", "The remaining notes are on the crystal's structure and ground state.", "r²SCAN+rVV10 puts Cu's and Ag's filled d levels too high, so such a compound's gap is typically 0.6 to 1.1 eV too narrow, and can close.", "With spin–orbit coupling a gap in r²SCAN+rVV10 is usually too narrow, so it needn't be nearer the real one than the gap without."], "caution": "The crystal's structure or ground state is in some doubt; see the notes after the results.", "structure": {"cell": {"a": 6.665, "c": 40.044}, "sites": [["Ag", "6c", 0, 0, 0.0932], ["Bi", "6c", 0, 0, 0.4125], ["P", "6c", 0, 0, 0.2223], ["P", "6c", 0, 0, 0.2789], ["Se", "18f", 0.0009, 0.3746, 0.6274], ["Se", "18f", 0.0113, 0.6475, 0.8716]], "relaxed_in": "r²SCAN+rVV10", "starting_structure": "a measured one from the Crystallography Open Database"}, "values": {"has_imaginary_modes": false, "highest_frequency_cm-1": 458, "optical_frequencies_at_gamma_cm-1": [19, 22, 22, 24, 36, 38, 38, 42, 42, 64, 64, 69, 69, 74, 80, 85, 85, 91, 91, 91, 101, 111, 112, 112, 112, 115, 115, 119, 119, 120, 120, 139, 143, 145, 145, 146, 146, 158, 158, 160, 160, 182, 182, 212, 214, 297, 298, 426, 426, 426, 426, 437, 437, 438, 438, 453, 454], "frequencies_at_zone_boundary_cm-1": {"q = (0, 0, 3/2)": [15, 15, 16, 16, 21, 22, 25, 27, 38, 38, 42, 42, 65, 65, 68, 68, 76, 78, 88, 88, 89, 89, 98, 99, 112, 112, 112, 112, 115, 115, 120, 120, 120, 120, 141, 141, 144, 144, 146, 146, 158, 158, 159, 159, 183, 184, 213, 213, 297, 298, 425, 425, 427, 427, 437, 437, 438, 438, 453, 455], "q = (1/2, 0, 1/2)": [22, 26, 27, 27, 34, 35, 35, 37, 44, 47, 48, 50, 61, 64, 72, 75, 79, 80, 89, 91, 93, 96, 100, 102, 107, 107, 111, 113, 116, 117, 122, 123, 129, 131, 135, 136, 146, 146, 148, 150, 155, 156, 159, 159, 170, 171, 210, 210, 298, 298, 429, 430, 436, 436, 446, 448, 452, 454, 454, 455], "q = (0, 1/2, 1)": [23, 24, 24, 30, 34, 34, 36, 37, 45, 46, 48, 50, 58, 67, 72, 75, 78, 81, 88, 92, 94, 95, 100, 102, 106, 107, 111, 112, 116, 116, 122, 122, 128, 132, 136, 136, 145, 147, 148, 150, 155, 156, 158, 160, 170, 172, 210, 210, 298, 298, 429, 430, 436, 438, 445, 448, 449, 452, 455, 458]}, "dispersion_cm-1": {"(ζ, 0, 0)": {"ζ = 0": [0, 0, 0, 19, 22, 22, 24, 36, 38, 41, 42, 42, 64, 65, 69, 69, 74, 80, 85, 91, 91, 91, 99, 101, 111, 112, 113, 115, 115, 116, 119, 120, 120, 127, 139, 143, 145, 145, 146, 153, 158, 158, 160, 161, 182, 182, 212, 214, 297, 298, 426, 426, 426, 434, 437, 437, 438, 448, 453, 454], "ζ = 3/4*": [13, 23, 23, 25, 31, 32, 37, 38, 40, 44, 52, 54, 61, 63, 64, 69, 75, 78, 89, 91, 92, 94, 98, 101, 109, 110, 112, 112, 117, 118, 120, 122, 125, 128, 136, 138, 145, 146, 147, 151, 155, 158, 159, 160, 176, 177, 212, 212, 297, 298, 429, 430, 432, 435, 442, 443, 444, 448, 453, 455], "ζ = 3/2": [23, 24, 24, 30, 34, 34, 36, 37, 45, 46, 48, 50, 58, 67, 72, 75, 78, 81, 88, 92, 94, 95, 100, 102, 106, 107, 111, 112, 116, 116, 122, 122, 128, 132, 136, 136, 145, 147, 148, 150, 155, 156, 158, 160, 170, 172, 210, 210, 298, 298, 429, 430, 436, 438, 445, 448, 449, 452, 455, 458]}, "(ζ, ζ, 0)": {"ζ = 0": [0, 0, 0, 19, 22, 22, 24, 36, 38, 41, 42, 42, 64, 65, 69, 69, 74, 80, 85, 91, 91, 91, 99, 101, 111, 112, 113, 115, 115, 116, 119, 120, 120, 127, 139, 143, 145, 145, 146, 153, 158, 158, 160, 161, 182, 182, 212, 214, 297, 298, 426, 426, 426, 434, 437, 437, 438, 448, 453, 454], "ζ = 1/3*": [25, 26, 29, 31, 31, 35, 40, 43, 46, 46, 53, 53, 61, 63, 68, 68, 78, 84, 88, 90, 93, 99, 102, 103, 107, 107, 109, 111, 114, 116, 121, 122, 130, 132, 132, 134, 140, 142, 148, 148, 159, 160, 161, 162, 170, 170, 210, 210, 299, 299, 433, 436, 436, 437, 446, 448, 449, 451, 454, 455], "ζ = 1/2": [23, 24, 24, 30, 34, 34, 36, 37, 45, 46, 48, 50, 58, 67, 72, 75, 78, 81, 88, 92, 94, 95, 100, 102, 106, 107, 111, 112, 116, 116, 122, 122, 128, 132, 136, 136, 145, 147, 148, 150, 155, 156, 158, 160, 170, 172, 210, 210, 298, 298, 429, 430, 436, 438, 445, 448, 449, 452, 455, 458]}, "(0, 0, ζ)": {"ζ = 0": [0, 0, 0, 19, 22, 22, 24, 36, 38, 38, 42, 42, 64, 64, 69, 69, 74, 80, 85, 85, 91, 91, 96, 101, 112, 112, 113, 113, 115, 115, 119, 119, 120, 120, 139, 143, 145, 145, 146, 146, 158, 158, 160, 160, 182, 184, 212, 214, 297, 298, 426, 426, 426, 426, 437, 437, 438, 438, 453, 454], "ζ = 3/4*": [8, 8, 14, 20, 21, 21, 23, 33, 38, 38, 42, 42, 64, 64, 69, 69, 75, 80, 86, 86, 91, 91, 97, 100, 112, 112, 112, 112, 115, 115, 119, 119, 120, 120, 140, 142, 144, 144, 146, 146, 158, 158, 159, 159, 182, 184, 213, 214, 297, 298, 426, 426, 426, 426, 437, 437, 438, 438, 453, 455], "ζ = 3/2": [15, 15, 16, 16, 21, 22, 25, 27, 38, 38, 42, 42, 65, 65, 68, 68, 76, 78, 88, 88, 89, 89, 98, 99, 112, 112, 112, 112, 115, 115, 120, 120, 120, 120, 141, 141, 144, 144, 146, 146, 158, 158, 159, 159, 183, 184, 213, 213, 297, 298, 425, 425, 427, 427, 437, 437, 438, 438, 453, 455]}}, "density_of_states": {"bin_width_cm-1": 25, "percent_of_modes": [4, 14, 9, 11, 16, 12, 10, 1, 3, 0, 0, 3, 0, 0, 0, 0, 0, 12, 5]}, "mean_frequency_cm-1": 164, "mean_frequency_by_element_cm-1": {"Ag": 49, "Bi": 73, "P": 365, "Se": 132}, "debye_temperature_of_the_mean_frequency_K": 315, "widest_gap_cm-1": 126, "branch_groups": [{"branches": 44, "range_cm-1": [0, 162], "kinetic_energy_percent": {"Se": 69, "Ag": 14, "Bi": 13}}, {"branches": 2, "range_cm-1": [170, 184], "kinetic_energy_percent": {"Se": 82, "P": 13}}, {"branches": 2, "range_cm-1": [210, 214], "kinetic_energy_percent": {"Se": 95}}, {"branches": 2, "range_cm-1": [297, 299], "kinetic_energy_percent": {"P": 57, "Se": 42}}, {"branches": 10, "range_cm-1": [425, 458], "kinetic_energy_percent": {"P": 86, "Se": 14}}], "zero_point_energy_meV_per_atom": 30.6, "vibrational_free_energy_meV_per_atom": {"50 K": 29, "100 K": 22, "200 K": -4, "298 K": -41, "600 K": -195, "1000 K": -459}, "vibrational_entropy_J_per_K_mol_atoms": {"50 K": 8.2, "100 K": 17.9, "200 K": 31.3, "298 K": 40.2, "600 K": 56.9, "1000 K": 69.5}, "isochoric_heat_capacity_J_per_K_mol_atoms": {"50 K": 10.8, "100 K": 16.9, "200 K": 21.4, "298 K": 23.1, "600 K": 24.4, "1000 K": 24.7}, "isochoric_specific_heat_at_298_K_J_per_g_K": 0.27, "mean_on_site_force_constant_N_per_m": {"Ag": 22, "Bi": 90, "P": 276, "Se": 112}, "rms_displacement_along_one_axis_at_298_K_Å": {"Ag": 0.265, "Bi": 0.152, "P": 0.14, "Se": 0.163}, "rms_displacement_along_one_axis_at_0_K_Å": {"Ag": 0.066, "Bi": 0.039, "P": 0.049, "Se": 0.049}, "rms_displacement_by_axis_at_298_K_Å": {"Ag": {"c": 0.331, "perpendicular to c": 0.225}, "Bi": {"c": 0.203, "perpendicular to c": 0.119}, "P": {"c": 0.178, "perpendicular to c": 0.116}, "Se": {"c": 0.2, "perpendicular to c": 0.141}}}, "measured": ["The measured highest Raman-active phonon that isn't an LO mode is 461 cm⁻¹, at room temperature, by Raman spectroscopy, on a thin flake (Ummah et al., Advanced Science, 2025).", "A measured frequency includes anharmonicity, which a harmonic one leaves out, and a mode that the measurement doesn't see can lie higher.", "Measured: highest zone-centre phonon 461 cm⁻¹ (300 K, micro-Raman)."], "ground_state": {"method": "r²SCAN+rVV10", "program": "dft", "energy_above_hull_meV_per_atom": 0, "magnetic_order": "none"}, "notes_on_the_results": {"notes": ["The optical frequencies at Γ are without the shift of the longitudinal modes, which takes none above the highest.", "The zone's boundary is listed only where a wave doubles the cell. The softest mode there has 50% of its kinetic energy on Se, 24% on Bi and 20% on Ag, and moves the atoms mostly perpendicular to c. Ag moves furthest.", "The remaining notes are on the crystal's structure and ground state.", "The ground state's band edges weren't searched for again with spin–orbit coupling, so its gap with that may be too wide."]}, "run_times": {"this_property": ["r²SCAN+rVV10 single point, 91 runs: from 19 s (20 atoms, 128 k-points) to 5.2 min (40 atoms, 64 k-points) on 16 vCPUs (AMD EPYC), summing to 3.4 h.", "r²SCAN DFPT permittivity and Born charges with their ground state (20 atoms, 32 k-points, further k-points of its own for the field's response): 3.0 min on 16 vCPUs (AMD EPYC).", "phonopy, phonon spectrum and thermal properties from given force constants (20 atoms): 6 s on 4 vCPUs (AMD EPYC).", "phonopy, phonon density of states from given force constants (20 atoms): 4 s on 4 vCPUs (AMD EPYC).", "phonopy, phonon dispersion from given force constants (20 atoms): 1 s on 4 vCPUs (AMD EPYC).", "Together these used 55 vCPU-hours."]}}